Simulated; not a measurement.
{"material": "amorphous Ge₈In₅Se₈₇", "family": "infrared chalcogenide glasses", "design": {"base": "Se", "second": "Ge", "second_percent": 8, "third": "In", "third_percent": 5, "fourth": null, "fourth_percent": 0}, "nominal_atomic_percent": {"Ge": 8.0, "In": 5.0, "Se": 87.0}, "method": "One cell of this glass, which learned potentials quenched from the melt and DFT then relaxed. One cell's values scatter about the glass's. The melts were cooled under a load, which was chosen to bring six trial glasses near their measured densities. So fast a quench leaves more disorder than a real glass has, and the composition may really crystallise or unmix. VASP then calculated the cells in r²SCAN+rVV10 at one k-point, without spin. A cell counts as relaxed if no force is over 0.15 eV/Å. A learned potential proposes how the ions follow a strain or a field, and directions in which it slides are pinned. That can leave one cell's modulus a fifth too high. The moduli are Voigt's averages, an upper bound. Neighbours are counted within 0.4 Å of the sum of their covalent radii but not across four-membered rings, and their means are over the atoms. The mean bond length averages each kind of bond's median. The formation energy is from the elements' crystals and molecules, whose runs had their own cutoff and k-meshes, with no correction. The electrons' responses are plain r²SCAN's. The spectrum is of independent electrons on a finer mesh, with the empty bands raised by HSE06's shift. Tauc's line is fitted where α is 100,000 to 400,000 per cm. The index is at 1550 nm, from that spectrum alone. The index leaves out the defects' absorption, below the Tauc gap or under 0.25 eV in r²SCAN. A nearly gapless cell's index can be a fifth from the others'.", "check_against_measurements": {"summary": "Against measurements on chalcogenide films and glasses, this method's mean error, and its root-mean-square error in a change, were: density 3% low and 4% (32 cases, and 1 with no value); Young's modulus 14% low and 20% (32 cases); index 7% high and 11% (18 cases); dielectric constant κ 4% high and 24% (8 cases, and 2 with no value); Tauc gap 22% low and 29% (27 cases). Over amorphous materials of all sorts, they were 1% high and 2% for 50 bond lengths, and 1% high and 13% for 53 coordination numbers. Between like materials the Tauc gap did no better than predicting no change. There were too few cases to judge dielectric constant κ. No formation energy or thermal conductivity was compared.", "properties": {"density": {"bar": "met", "least_change_taken_as_resolved": "10%"}, "Young's modulus": {"bar": "missed, with an error in a change of 20%, against a bar of 13% and 44% for predicting no change", "least_change_taken_as_resolved": "22%"}, "refractive index": {"bar": "missed, with an error in a change of 11%, against a bar of 3.5% and 22% for predicting no change", "least_change_taken_as_resolved": "13%"}, "mean bond length": {"bar": "missed, with an error in a change of 2.7% among films, against a bar of 2% and 22% for predicting no change", "least_change_taken_as_resolved": "4%"}, "mean coordination number": {"bar": "missed, with an error in a change of 13% (15% among films), against a bar of 10% and 69% for predicting no change", "least_change_taken_as_resolved": "17%"}}, "failed": {"Tauc gap, between like materials": "an error in a change of 29%, against a bar of 9% and 24% for predicting no change"}}, "atoms_in_the_cell": {"Ge": 8, "In": 4, "Se": 85}, "density_g_per_cm3": 4.369, "youngs_modulus_gpa": 15.494, "mean_coordination": 2.289, "mean_bond_length_angstrom": 2.411, "formation_energy_ev_per_atom": -0.04, "static_dielectric_constant": 10.278, "refractive_index": 2.714, "tauc_gap_ev": 1.442, "bulk_modulus_gpa": 12.724, "shear_modulus_gpa": 5.973, "electronic_dielectric_constant": 7.228, "hse06_gap_between_levels_at_gamma_ev": 1.327, "failures": [], "structure_from_the_learned_potential": {"cubic_cell_side_angstrom": 14.374, "positions_angstrom": {"Ge": [[13.454, 11.82, 8.594], [12.851, 8.441, 10.547], [7.356, 11.833, 6.722], [0.994, 6.755, 4.505], [4.875, 12.584, 1.348], [9.632, 9.519, 11.384], [9.598, 4.065, 9.091], [11.713, 7.176, 3.442]], "In": [[10.659, 12.677, 7.326], [11.757, 8.25, 14.305], [0.304, 9.834, 2.785], [2.797, 9.901, 8.581]], "Se": [[3.749, 12.811, 13.607], [7.75, 3.106, 4.239], [1.933, 7.964, 10.068], [12.419, 6.233, 1.433], [14.134, 13.632, 1.594], [9.627, 1.739, 8.506], [8.704, 0.621, 13.136], [3.349, 8.882, 6.225], [8.493, 12.381, 1.506], [4.132, 1.574, 0.677], [0.169, 3.532, 5.985], [2.067, 7.888, 2.771], [5.119, 4.368, 6.596], [5.867, 7.72, 4.178], [1.816, 9.076, 13.668], [4.764, 11.545, 9.15], [2.464, 1.714, 2.346], [3.687, 2.648, 4.144], [10.353, 5.566, 4.512], [12.543, 2.405, 5.734], [8.938, 2.028, 2.506], [3.666, 3.756, 8.255], [1.523, 5.553, 0.849], [0.856, 10.886, 0.441], [7.14, 9.633, 4.219], [9.087, 12.78, 13.603], [13.165, 2.577, 10.066], [13.596, 7.63, 12.603], [6.476, 0.621, 12.214], [13.165, 0.137, 5.257], [6.419, 8.13, 11.262], [12.422, 13.911, 8.766], [0.552, 11.362, 4.855], [7.268, 1.561, 8.558], [8.324, 9.712, 6.284], [1.36, 12.094, 8.673], [6.245, 4.414, 2.955], [10.643, 7.877, 9.987], [13.05, 10.895, 10.934], [8.535, 4.61, 14.372], [1.336, 4.647, 11.784], [2.885, 0.39, 6.806], [0.612, 4.506, 3.845], [6.648, 2.365, 10.705], [4.527, 4.62, 13.392], [10.336, 3.596, 11.363], [3.972, 1.424, 8.604], [1.332, 3.612, 13.927], [9.343, 8.873, 13.629], [11.526, 5.084, 8.003], [3.884, 11.592, 3.287], [8.421, 12.573, 8.652], [13.468, 4.671, 11.303], [10.816, 11.594, 11.064], [9.966, 13.916, 5.147], [14.326, 7.814, 8.808], [12.15, 10.538, 7.152], [12.313, 13.978, 3.169], [4.69, 10.947, 12.528], [12.669, 0.6, 12.883], [7.43, 6.934, 7.978], [7.574, 10.109, 10.413], [5.501, 7.461, 9.23], [4.538, 0.746, 5.177], [6.464, 5.541, 12.68], [1.722, 0.995, 11.436], [2.028, 12.925, 3.972], [12.178, 10.172, 1.729], [10.355, 6.579, 6.642], [12.367, 13.288, 0.077], [2.317, 6.784, 6.481], [7.713, 13.257, 4.833], [5.0, 11.928, 6.828], [4.127, 9.227, 14.031], [5.833, 0.364, 1.726], [0.126, 13.814, 11.854], [6.644, 10.98, 1.202], [13.381, 8.016, 4.951], [3.911, 5.857, 0.963], [7.158, 6.507, 2.526], [0.915, 2.011, 9.399], [10.273, 3.677, 1.607], [7.307, 4.587, 8.086], [10.495, 9.216, 3.094], [9.885, 5.485, 12.704]]}}, "structure_relaxed_by_dft": {"cubic_cell_side_angstrom": 14.336, "positions_angstrom": {"Ge": [[13.345, 11.848, 8.723], [12.8, 8.489, 10.615], [7.138, 11.547, 6.959], [0.926, 6.789, 4.421], [4.694, 12.852, 1.329], [9.571, 9.602, 11.41], [9.787, 3.764, 8.831], [11.566, 7.357, 3.505]], "In": [[10.486, 12.528, 7.535], [11.647, 8.335, 14.31], [0.257, 9.962, 2.772], [2.57, 9.742, 8.587]], "Se": [[3.638, 12.973, 13.505], [7.954, 2.954, 4.169], [1.838, 7.733, 10.055], [12.191, 6.298, 1.523], [14.168, 13.604, 1.472], [9.719, 1.799, 7.501], [8.945, 0.271, 13.34], [3.216, 8.819, 6.213], [8.206, 12.373, 1.919], [3.941, 1.769, 0.562], [0.122, 3.628, 5.927], [2.013, 7.985, 2.743], [6.192, 3.952, 7.149], [5.839, 7.553, 4.081], [1.832, 9.183, 13.539], [4.562, 11.343, 9.371], [2.319, 1.751, 2.289], [3.424, 2.814, 4.055], [10.069, 5.915, 4.685], [12.434, 2.534, 5.613], [9.025, 1.757, 2.416], [4.273, 3.312, 8.264], [1.53, 5.587, 0.776], [0.768, 10.946, 0.384], [6.967, 9.514, 4.355], [9.15, 12.412, 14.077], [13.507, 2.646, 9.731], [13.508, 7.594, 12.642], [6.869, 0.162, 12.143], [12.978, 0.264, 5.136], [5.116, 7.978, 11.143], [12.243, 13.922, 8.826], [0.413, 11.504, 4.873], [7.587, 0.895, 8.186], [8.263, 9.488, 6.468], [1.309, 12.04, 8.802], [6.327, 4.198, 2.976], [10.585, 7.971, 10.023], [13.021, 10.946, 11.101], [8.637, 4.162, 14.076], [1.588, 4.69, 11.695], [3.03, 0.328, 6.584], [0.528, 4.543, 3.743], [7.02, 1.673, 10.406], [4.806, 4.818, 13.464], [10.466, 3.059, 11.005], [4.311, 0.939, 8.474], [1.417, 3.632, 13.833], [9.165, 8.754, 13.564], [11.55, 5.162, 8.026], [3.634, 11.996, 3.295], [8.118, 12.304, 9.085], [13.758, 4.748, 10.981], [10.798, 11.665, 11.331], [9.809, 13.454, 5.203], [14.165, 7.871, 8.79], [12.049, 10.454, 7.362], [12.36, 0.059, 2.879], [4.814, 11.153, 12.582], [12.949, 0.907, 12.667], [7.413, 7.18, 8.127], [7.541, 10.241, 10.329], [5.203, 7.281, 8.85], [4.59, 0.998, 4.96], [6.234, 6.417, 12.511], [2.019, 1.078, 11.279], [1.69, 13.238, 3.937], [12.035, 10.317, 1.714], [10.348, 6.796, 6.84], [12.428, 13.57, 14.188], [2.274, 6.654, 6.374], [7.458, 13.149, 5.243], [4.817, 11.672, 7.029], [4.12, 9.383, 14.003], [5.778, 0.631, 1.526], [0.32, 13.943, 11.59], [6.296, 11.069, 1.503], [13.316, 8.114, 4.959], [3.937, 5.866, 1.044], [7.136, 6.331, 2.435], [1.318, 2.05, 9.156], [10.276, 3.373, 1.359], [7.51, 4.805, 9.005], [10.354, 9.379, 3.111], [9.978, 4.962, 12.38]]}}, "run_times": ["melt and quench on a learned NEP in LAMMPS, and an anneal on PET-MAD-S 1.6, 6 runs (97 to 103 atoms): 641 to 1,100 s each on 4 vCPUs (AMD EPYC, Intel Xeon).", "r²SCAN+rVV10 relaxation in VASP, 6 runs (97 to 103 atoms): 801 to 2,642 s each on 16 vCPUs (AMD EPYC).", "r²SCAN response to a field in VASP, 3 runs (97 to 102 atoms): 1,431 to 3,321 s each on 16 vCPUs (AMD EPYC, Intel Xeon).", "r²SCAN+rVV10 force constants in VASP, 3 runs (97 to 102 atoms): 433 to 853 s each on 16 vCPUs (AMD EPYC, Intel Xeon).", "r²SCAN+rVV10 elastic constants in VASP, 5 runs (97 to 102 atoms): 690 to 1,721 s each on 16 vCPUs (AMD EPYC, Intel Xeon).", "HSE06 levels in VASP, 4 runs (97 to 102 atoms): 213 to 266 s each on 16 vCPUs (AMD EPYC, Intel Xeon).", "r²SCAN optical spectrum in VASP, 4 runs (97 to 102 atoms): 464 to 850 s each on 16 vCPUs (AMD EPYC).", "r²SCAN response to a field in VASP, with no result: 69 s on 16 vCPUs (Intel Xeon).", "r²SCAN+rVV10 elastic constants in VASP, with no result: 1,010 s on 16 vCPUs (AMD EPYC)."]}